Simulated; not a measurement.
{"formula": "NbPd12Au3", "space_group": "P4/mmm", "property": "orbital make-up of the electronic states", "method": {"name": "r²SCAN, with Löwdin's projections of the states", "program": "our DFT code", "known_error": "In our tests on 61 crystals, our DFT code and VASP agreed within 0.05 eV on a centre and 1 point on a share nine times in ten, but another choice of orbitals often changes a share by 10 to 60% of itself, and typically moves a centre by 0.1 eV, or by 0.3 for an early metal's d and 0.7 for a metal's p."}, "notes": ["Our DFT code projects the states on free atoms' orbitals, made orthogonal by Löwdin's method, and our own script averages over energy, so counts and shares are approximate.", "A shell's centre is the mean energy of the middle 80% of its filled states, over all its element's atoms, and its marks are the means around their 10% and 90% points. Its count includes its share of the bonds, so a formally empty shell has one too.", "Energies are from the Fermi level, and states are counted down to −12 eV, or −17 for Nb 4d. A shell may have gaps between its marks, so its centre is a mean and needn't be a level. Weight in a distant band can pull a mark far out, and the centre too.", "Densities of states are of both spins, and are converged to about 5%, except beside narrow peaks and in dips. Those at the Fermi level are averaged over about 0.1 eV, so beside a steep edge they take in its tail.", "The rest of the states lies in shells that aren't named, such as most elements' outer s, or in no orbital, as between the atoms. Most metals' empty p shells aren't projected on, so their neighbours' counts and shares take in part of that weight.", "These states are calculated without spin–orbit coupling, which would split Au 5d."], "caution": "The crystal's structure or ground state is in some doubt; see the notes after the results.", "values": {"filled_shells": {"Nb 4d": {"electrons_per_atom": 3.9, "centre_eV": -3.33, "lower_mark_eV": -5.4, "upper_mark_eV": -0.9}, "Pd 4d": {"electrons_per_atom": 9.3, "centre_eV": -2.55, "lower_mark_eV": -4.9, "upper_mark_eV": -0.6}, "Au 5d": {"electrons_per_atom": 9.7, "centre_eV": -3.97, "lower_mark_eV": -5.3, "upper_mark_eV": -1.2}}, "states_at_the_fermi_level_per_eV_per_atom": 0.8, "mean_states_per_eV_per_atom_in_ranges_from_the_fermi_level": {"−1.5 to 0 eV": 1.54, "−0.3 to 0 eV": 1.2, "0 to 0.3 eV": 0.54, "0 to 1.5 eV": 0.46}, "shares_at_the_fermi_level_percent": {"Pd 4d": 80, "Nb 4d": 5, "Au 5d": 5, "the rest": 10}, "states_at_the_fermi_level_per_eV_per_atom_of_its_element": {"Nb 4d": 0.64, "Pd 4d": 0.85, "Au 5d": 0.21}}, "structure": {"cell": {"a": 3.956, "c": 15.829}, "sites": [["Nb", "1a", 0, 0, 0], ["Pd", "1c", 0.5, 0.5, 0], ["Pd", "1d", 0.5, 0.5, 0.5], ["Pd", "2h", 0.5, 0.5, 0.2476], ["Pd", "4i", 0, 0.5, 0.1191], ["Pd", "4i", 0, 0.5, 0.375], ["Au", "1b", 0, 0, 0.5], ["Au", "2g", 0, 0, 0.2492]], "relaxed_in": "r²SCAN", "starting_structure": "a calculated one from the Alexandria database"}, "ground_state": {"method": "r²SCAN", "program": "our DFT code", "energy_above_hull_meV_per_atom": 22, "magnetic_order": "ferromagnetic", "kind_of_order_is_decided_in_this_method": false}, "notes_on_the_results": {"notes": ["Within 1.5 eV of the Fermi level the density of states, per eV and atom and averaged over about 0.1 eV, is highest (1.91) at the lower end of that range. Within 1.5 eV of the Fermi level it is lowest (0.33) at +0.60 eV.", "The remaining notes are on the crystal's structure and ground state.", "The magnetic order is undecided, since the lowest states are too close to rank with confidence. DFT often gives a metal weak moments that the real one lacks, so this one's may not be real."]}, "run_times": {"this_property": ["Our DFT code, r²SCAN single point with density of states, 2 runs (16 atoms, 1,445-point k-mesh for the density of states, spin-polarised): 1.8 min (784 k-points) and 1.9 min (243 k-points) on 16 vCPUs."]}}